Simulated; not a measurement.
{"formula": "MgCdTe2", "space_group": "Pmn2_1", "property": "Seebeck coefficient against doping and temperature", "of": {"carriers": "electrons"}, "method": {"name": "Boltzmann equation at a constant relaxation time, on r²SCAN's bands with spin–orbit coupling and without rVV10", "program": "The DFT code and BoltzTraP2 26.3.1"}, "notes": ["BoltzTraP2 interpolated the bands from 111 k-points that symmetry leaves distinct, and misses further points near the edges by about 2 meV.", "Each mass is that of one parabolic band with as many electrons and the same conductivity or Seebeck coefficient.", "The values without an axis are for grains of all orientations side by side.", "While one sign of carrier conducts, the coefficient depends on how the relaxation time changes with energy, and not on its length. The second set of values has scattering in proportion to the density of states, which in doped crystals missed measurements by more, nearly always falling short, and sometimes had the wrong sign.", "Doping only moves the Fermi level in the static crystal's bands, which is crude at 10²¹ per cm³. Phonon drag and polarons are left out, and whether the crystal can be so doped or so heated isn't calculated.", "The remaining notes are on the crystal's structure and ground state.", "The gap in r²SCAN+rVV10 is typically 20 to 30% too narrow, by our tests.", "With spin–orbit coupling a gap in r²SCAN+rVV10 is usually too narrow, so it needn't be nearer the real one than the gap without."], "caution": "Some of these results are doubtful; see the notes after them.", "values": {"net_doping_per_cm3": [1e+18, 1e+19, 1e+20, 1e+21], "seebeck_coefficient_microvolt_per_K": {"300 K": [-265, -102, -27, null], "600 K": [-356, -173, -62, null], "900 K": [-418, -229, -106, null]}, "seebeck_coefficient_with_scattering_by_density_of_states_microvolt_per_K": {"300 K": [-214, -64, 1, null], "600 K": [-299, -120, -1, null], "900 K": [-350, -161, -14, null]}, "seebeck_coefficient_by_axis_microvolt_per_K": {"a": {"300 K": [-266, -103, -32, null], "600 K": [-359, -176, -73, null], "900 K": [-425, -238, -121, null]}, "b": {"300 K": [-266, -102, -29, null], "600 K": [-357, -174, -67, null], "900 K": [-421, -233, -115, null]}, "c": {"300 K": [-264, -100, -19, null], "600 K": [-352, -168, -41, null], "900 K": [-406, -215, -68, null]}}, "conductivity_over_relaxation_time_1e18_per_ohm_m_s": {"300 K": [0.16, 1.5, 10, null], "600 K": [0.15, 1.4, 10, null], "900 K": [0.13, 1.3, 9.4, null]}, "conductivity_over_relaxation_time_by_axis_1e18_per_ohm_m_s": {"a": {"300 K": [0.17, 1.6, 12, null], "600 K": [0.16, 1.6, 12, null], "900 K": [0.15, 1.4, 12, null]}, "b": {"300 K": [0.15, 1.4, 10, null], "600 K": [0.14, 1.3, 9.8, null], "900 K": [0.13, 1.2, 9.4, null]}, "c": {"300 K": [0.15, 1.4, 8.6, null], "600 K": [0.14, 1.3, 8.0, null], "900 K": [0.12, 1.1, 7.1, null]}}, "fermi_level_above_the_conduction_band_bottom_eV": {"300 K": [-0.01, 0.09, 0.37, null], "600 K": [-0.08, 0.06, 0.35, null], "900 K": [-0.18, 0.02, 0.32, null]}, "conductivity_mass_in_electron_masses": {"300 K": [0.18, 0.19, 0.27, null], "600 K": [0.19, 0.2, 0.28, null], "900 K": [0.21, 0.22, 0.3, null]}, "seebeck_mass_in_electron_masses": {"300 K": [0.17, 0.17, 0.2, null], "600 K": [0.17, 0.18, 0.23, null], "900 K": [0.19, 0.19, 0.28, null]}, "highest_power_factor_over_relaxation_time_1e10_W_per_m_K2_s": {"300 K": 1.6, "600 K": 7.1, "900 K": 20}, "doping_at_that_power_factor_per_cm3": {"300 K": 6e+18, "600 K": 2e+20, "900 K": 3e+20}, "seebeck_coefficient_at_that_power_factor_microvolt_per_K": {"300 K": -133, "600 K": -64, "900 K": -101}, "with_a_coefficient_of_at_least_100_microvolt_per_K": {"highest_power_factor_over_relaxation_time_1e10_W_per_m_K2_s": {"600 K": 4.3}, "doping_at_that_power_factor_per_cm3": {"600 K": 2e+19}, "seebeck_coefficient_at_that_power_factor_microvolt_per_K": {"600 K": -137}}, "gap_of_these_bands_eV": 1.83}, "structure": {"cell": {"a": 4.587, "b": 7.908, "c": 7.498}, "sites": [["Mg", "2a", 0, 0.0815, 0], ["Cd", "2a", 0, 0.4142, 0.4996], ["Te", "2a", 0, 0.0777, 0.372], ["Te", "2a", 0, 0.4134, 0.8768]], "relaxed_in": "r²SCAN+rVV10", "starting_structure": "a calculated one from the Alexandria database"}, "ground_state": {"method": "r²SCAN+rVV10", "program": "dft", "energy_above_hull_meV_per_atom": 3, "magnetic_order": "none"}, "notes_on_the_results": {"notes": ["The bands have a gap of 1.83 eV, against a gap of 2.06 eV without spin–orbit coupling.", "Within 0.3 eV of their bottom, the conduction bands have minima at Γ (one valley).", "A null Seebeck coefficient at one doping is where the Fermi level would lie over 0.5 eV beyond the gap, which wasn't calculated.", "The highest power factor is sought among the dopings of 10¹⁷ to 10²¹ per cm³ that give the coefficient the carriers' own sign, and leave the Fermi level within 0.5 eV of the gap. At 600 and 900 K it is still rising at one of those limits. At 600 K its coefficient is under 100 μV/K in size, so the carriers' own conduction of heat would leave a poor thermoelectric."], "on_the_method": {"known_error": "In our only tests with gaps over 1 eV in r²SCAN, on three oxides and TiCoSb, whose gaps reach 2.2 eV, it fell short of all 14 measured coefficients, typically by a third."}}, "run_times": {"this_property": ["r²SCAN single point, 2 runs (8 atoms): 7 s (45 k-points) and 14 s (144 k-points) on 4 vCPUs (AMD EPYC).", "r²SCAN single point with band energies, 2 runs (8 atoms, 45 k-points): 6 s (bands at 4 k-points) and 11 s (bands at 48 k-points) on 4 vCPUs (AMD EPYC).", "r²SCAN+SOC single point with band energies, 4 runs (8 atoms, 45 k-points): from 15 s (bands at 9 k-points) to 58 s (bands at 60 k-points) on 16 vCPUs (AMD EPYC), summing to 2.0 min.", "BoltzTraP2, band interpolation and Boltzmann transport (8 atoms, 16 bands, 111 irreducible k-points): 13 s on 4 vCPUs (AMD EPYC).", "BoltzTraP2, band interpolation and search for valleys (8 atoms, 16 bands, 111 irreducible k-points): 9 s on 4 vCPUs (AMD EPYC).", "Together these used 37 vCPU-minutes."]}}